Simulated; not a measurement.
{"formula": "MgSiO3", "space_group": "C2/c", "property": "point defect", "of": {"defect": "Mg on Si's site"}, "method": {"name": "r²SCAN supercell at one k-point, searched from several starting structures in PBEsol, corrected for its size, and set against HSE06's band edges", "program": "VASP 6.6.1, with our DFT code for the band edges and the permittivity, and pydefect 0.10.1 for the correction", "known_error": "This sort of defect wasn't checked systematically, but donors' levels deeper than 0.1 eV were 0.4 eV from measured ones on average, and anion vacancies' 0.6 eV; formation energies were 0.5 eV off for Schottky and Frenkel pairs, nearly all in halides, and a like calculation of neutral oxygen vacancies was 0.8 eV off."}, "notes": ["Charges from +4 to −2 were calculated, in a supercell of 80 atoms whose images lie 9.6 Å apart. There, at one mean-value k-point, away from Γ, VASP relaxed 25 defect structures with PBEsol, and then, with r²SCAN, the best at each charge that the defect held. A relaxation stops, often at its first step in the second functional, once it is predicted to gain under 4 meV more in the first or 8 meV in the second, and that gain is counted. One that runs out of steps may have up to 50 meV left. The size correction (after Kumagai and Oba) uses a static permittivity of 6.1 to 8.3 by axis.", "The remaining notes are on the crystal's structure and ground state.", "A real form can lie above another if it is made at high pressure or temperature. DFT can also misrank two forms, as r²SCAN puts rutile above anatase, and hcp Co above bcc.", "The gap in r²SCAN is typically 20 to 30% too narrow, by our tests."], "caution": "Some of these results are doubtful; see the notes after them.", "values": {"host_band_gap_eV": 6.64, "stable_charges": null, "transition_levels": [{"charges": "+2/+1", "above_valence_band_eV": 0.28, "below_conduction_band_eV": 6.36}, {"charges": "+1/0", "above_valence_band_eV": null, "below_conduction_band_eV": null}, {"charges": "0/-1", "above_valence_band_eV": null, "below_conduction_band_eV": null}, {"charges": "-1/-2", "above_valence_band_eV": 3.01, "below_conduction_band_eV": 3.63}], "formation_energy_with_fermi_level_at_valence_band_top_eV": {"+2": 3.61, "+1": 3.89, "0": null, "-1": 5.85, "-2": 8.86}, "formation_energy_with_fermi_level_in_mid_gap_eV": 2.22, "growth_for_these_energies": {"favours_the_defect": "most", "chemical_potentials_from_elements_at_0_K_eV": {"Mg": -5.14, "Si": -6.86}, "in_equilibrium_with": ["O₂ gas at 1000 K and 1 bar", "solid SiO₂ from the Materials Project", "solid Mg₂SiO₄ from the Materials Project"]}, "opposite_growth": {"chemical_potentials_from_elements_at_0_K_eV": {"Mg": -1.71, "Si": 0.0}, "in_equilibrium_with": ["elemental Si", "solid SiO₂ from the Materials Project", "solid Mg₂SiO₄ from the Materials Project"], "adds_to_formation_energy_eV": 3.43}, "unpaired_electrons": {"+2": 0, "+1": 1, "0": 0, "-1": 1, "-2": 0}, "capture_of_a_carrier": {"charge_before": -1, "captures": "electron", "zero_phonon_line_eV": 3.63, "relaxation_energy_eV": 1.35, "mean_phonon_energy_meV": 69, "huang_rhys_factor": 19.6, "classical_barrier_to_nonradiative_capture_eV": 0.96, "emission_peak_if_radiative_eV": 2.28, "emission_width_at_300_K_eV": 0.77}}, "structure": {"cell": {"a": 9.39, "b": 8.818, "c": 4.993, "beta": 102.45}, "sites": [["Mg", "4e", 0, 0.0958, 0.25], ["Mg", "4e", 0, 0.7286, 0.25], ["Si", "8f", 0.2017, 0.4095, 0.2853], ["O", "8f", 0.1211, 0.2656, 0.1322], ["O", "8f", 0.1218, 0.0916, 0.6408], ["O", "8f", 0.1469, 0.4419, 0.5785]], "relaxed_in": "r²SCAN", "starting_structure": "a calculated one from the Materials Project"}, "ground_state": {"method": "r²SCAN", "program": "our DFT code", "energy_above_hull_meV_per_atom": 9, "magnetic_order": "none"}, "notes_on_the_results": {"notes": ["Aligned by the mean electrostatic potential, HSE06's valence-band top lies 0.88 eV below r²SCAN's, and its conduction-band bottom 0.20 eV above r²SCAN's, whose gap is 5.55 eV with the supercell's settings. Unless it is said below, a deep level stays put while those edges move, so its depth changes by that edge's shift.", "At a charge of −2, it has 4 O at 1.84 to 1.95 Å, where Si had 4 O at 1.59 to 1.68 Å. At a charge of −1, with one unpaired electron and 80% of the atoms' spin on one O, it has 4 O at 1.84 to 1.92 Å, where Si had 4 O at 1.59 to 1.68 Å. At a charge of +1, with one unpaired electron and 87% of the atoms' spin on two O, it has 5 O at 1.85 to 2.18 Å, where Si had 4 O at 1.59 to 1.68 Å, and lies 1.1 Å off the site, and one O atom has moved 1.3 Å off its site, and two O have formed a bond of 1.38 Å. At a charge of +2, it has 4 O at 1.85 to 2.09 Å, where Si had 4 O at 1.59 to 1.68 Å (of which 1 O is now 2.51 Å away), and lies 1.1 Å off the site, and one O atom has moved 1.7 Å off its site, and two O have formed a bond of 1.38 Å.", "These energies put the crystal 2 meV per atom above its competing phases of other formulas, which is within the functional's error, so it is taken as level with them, which narrows the chemical potentials' range or fixes them.", "At a charge of −1 the defect can capture an electron from the conduction-band bottom, which frees 3.63 eV. The atoms then move, by 1.9 amu^½ Å in mass-weighted distance, and give 1.35 eV to phonons, so the emission peaks at 2.28 eV. Of that relaxation, 0.45 eV is the correction for the cell's size, mostly for the ions' polarisation beyond it. The motion and its forces are only those within the cell. By the forces that set off that motion, the phonons' mean energy is 69 meV, and so the Huang–Rhys factor is 20. That makes the band 0.72 eV wide at half its height in the cold, and 0.77 eV at 300 K. The two states' parabolas cross 0.96 eV up, which is the classical barrier to capture without light. Any error in HSE06's gap passes into these energies. Stiff modes rule the phonons' mean energy, so the Huang–Rhys factor is a lower bound. In our tests in GaN, this method's emission peaks were 0.15 to 0.9 eV too low.", "That near the valence-band top, and at so high a charge, (+2/+1) may not lie in the gap at all, given the error of the correction for the cell's size.", "The closed shell at a charge of 0 came out unstable beside a stable open one, from whose structure it wasn't started. So a lower form or spin of it may have been missed, and its energy and levels aren't settled.", "These numbers aren't settled, and are only for information. The charges that came out stable are +2, +1, −1 and −2. With the Fermi level at the valence-band top, the formation energy came out at 5.43 eV at a charge of 0. Counted from the valence-band top, the runs put the level (+1/−1) at 0.98 eV.", "With the Fermi level at the valence-band top, the formation energy is 4.62 eV at a charge of +3. By these runs that charge is never stable, and in a larger cell the defect may not keep it.", "O₂ is taken as no richer than at 1000 K and 1 bar, and all else is at 0 K. With the Fermi level less than 2.21 eV below the conduction-band bottom its energy is below zero, so it would form until it had pushed the Fermi level back.", "The level (+2/+1) lies inside r²SCAN's own valence band, and would leave the gap if it moved with that edge to HSE06's. By this method, the last hole at a charge of +2 is bound hardly more deeply, if at all, than one that traps itself in the perfect crystal, which gains 0.91 eV with its self-interaction avoided. So it may belong or pass to the host, and that charge may not be stable. Its structure at a charge of 0 isn't described here, and may differ by bonds that are broken or made. This Mg has no valence electron left to give once the defect's charge is −2, so at +2 the further holes are on the host's atoms. Only the nearest neighbours are listed, so longer bonds may be left out. HSE06 often makes so wide a gap too narrow, by a few tenths of an eV or, in the widest, by over 2 eV, so levels may lie further from one edge or both than is given, and one just inside the true gap may be missed. The edges' error also passes into the formation energies of charged states, and of those with a shallow or localised carrier.", "The remaining notes are on the crystal's structure and ground state.", "The crystal lies 9 meV per atom above another structure of this formula, a measured one (COD 1548551) in space group P2_1/c."]}, "run_times": {"this_property": ["Our DFT code, r²SCAN single point (20 atoms, 48 k-points): 9 s on 4 vCPUs (AMD EPYC).", "Our DFT code, HSE06 single point with band energies (20 atoms, 36 k-points, bands at 1 k-point): 38 s on 16 vCPUs (AMD EPYC).", "Our DFT code, r²SCAN single point with band energies (20 atoms, 90 k-points, bands at 4 k-points): 12 s on 4 vCPUs (AMD EPYC).", "Our DFT code, r²SCAN DFPT Γ-point phonons, permittivity and Born charges with their ground state (20 atoms, 48 k-points, further k-points of its own for the field's response): 43 s on 16 vCPUs (AMD EPYC).", "pydefect, finite-size charge corrections, 27 runs: 2 to 4 s each on 4 vCPUs, summing to 76 s.", "Its runs, timed or not, include those on the perfect crystal, and any on an element, but not those behind its hull of competing phases."]}}